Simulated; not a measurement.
{"material": "amorphous Ti₀.₈Sc₀.₂O₁.₃₈N₀.₃₅ on GaN", "family": "amorphous insulators on GaN and silicon carbide", "design": {"channel": "GaN", "host": "Ti", "guest": "Sc", "share": 0.2, "nitrogen": 0.2}, "what": "one periodic stack of amorphous Ti₀.₈Sc₀.₂O₁.₃₈N₀.₃₅ and GaN(0001), with two interfaces", "formula": "Ga120Sc8Ti33H18N136O63", "method": "Quenched from the melt with the learned potential PET-MAD, and partly relaxed in r²SCAN with the channel's inner planes held. The barriers use this stack's line-up, HSE06 edges for the channel, and dielectric-dependent PBE0 edges for the vibrating glass. The channel is two mirrored halves, whose backs are capped with hydrogen and face each other across a gap.", "check_against_measurements": {"summary": "Barriers for holes were compared with 18 photoemission values from three groups, mostly of simple oxides on GaN. A change of insulator within one group's values was 0.63 eV off, against 1.03 eV for predicting no change, but among the metal oxides alone it was hardly better than predicting no change. Barriers for electrons failed the same check (1.6 eV off, no better than no change), and oxynitrides, the interface's own dipole and the other properties are unchecked.", "properties": {"barrier for holes": {"bar": "missed, with an error in a change of 0.63 eV, where 0.5 was allowed and predicting no change gives 1.03", "least_change_taken_as_resolved": "0.65 eV"}}, "failed": {"barrier for electrons": "an error in a change of 1.63 eV, against a bar of 0.50 and 1.60 for predicting no change"}}, "known_limit": "Against 12 measured cases on GaN and SiC, ten of this method's conduction edges were within about 0.8 eV, as often high as low. MgO's was about 3 eV too low, and that of an oxide of Al and Ti 1.5 eV too high. So a change in the barrier for electrons between insulators was no better than predicting none.", "caveats": ["By our own rule, a cell is partly crystallised if its cations' strongest Bragg peak is over half a perfect crystal's. Glassy ones have 0.15 to 0.4 of it, and some lie between.", "The hybrid's gaps of these glasses can miss those of real films by about 2 eV either way. Silica's is 9.9 eV against a measured 8.9 (Afanas'ev and Stesmans, 2000), and MgO's barriers on GaN are 2.3 eV for holes and 0.1 for electrons, against a measured 1.2 and 2.8 (Supardan and colleagues, 2019)."], "against_photoemission": "This very pair wasn't compared. In the check's TiO₂ on GaN, the insulator's conduction edge over the channel's valence edge is 0.53 eV above one group's measured value, and the barrier for holes is 0.34 eV above one group's measured value. Nitrogen moves the valence edge, and this design may miss by another amount.", "quench_ps": 13.8, "partly_crystallised": false, "strongest_bragg_peak_of_the_cations": 0.178, "barriers_ev": {"electrons": 0.316, "holes": 0.057}, "r2scan_gap_at_one_k_point_ev": 2.216, "largest_force_left_ev_angstrom": 0.04, "structure_from_learned_potential": {"lattice_angstrom": [[9.567, 5.524, 0.0], [-9.567, 5.524, 0.0], [0.0, 0.0, 44.161]], "sites_fractional": [["Ga", 0.9977, 0.5007, 0.6356], ["Ga", 0.1689, 0.8373, 0.6361], ["Ga", 0.0044, 0.0012, 0.6368], ["Ga", 0.1618, 0.3357, 0.6352], ["Ga", 0.3291, 0.6643, 0.6357], ["Ga", 0.3255, 0.1554, 0.6319], ["Ga", 0.4939, 0.4949, 0.6367], ["Ga", 0.6651, 0.8292, 0.6348], ["Ga", 0.4987, 0.9964, 0.6326], ["Ga", 0.6688, 0.3306, 0.6353], ["Ga", 0.8335, 0.6652, 0.6352], ["Ga", 0.8314, 0.1653, 0.6357], ["N", 0.1651, 0.6658, 0.6208], ["N", 0.3346, 0.9946, 0.6177], ["N", 0.1632, 0.1708, 0.6206], ["N", 0.3316, 0.4994, 0.6211], ["N", 0.4991, 0.8273, 0.6207], ["N", 0.4969, 0.3281, 0.623], ["N", 0.6631, 0.6607, 0.622], ["N", 0.8338, 0.9972, 0.6218], ["N", 0.6654, 0.1632, 0.6202], ["N", 0.8314, 0.4989, 0.6203], ["N", 1.0, 0.8342, 0.6213], ["N", 0.9946, 0.3328, 0.6206], ["Ga", 0.1665, 0.6667, 0.5768], ["Ga", 0.333, 0.9983, 0.575], ["Ga", 0.1651, 0.1672, 0.5764], ["Ga", 0.3331, 0.5001, 0.5768], ["Ga", 0.4996, 0.832, 0.5764], ["Ga", 0.5002, 0.3331, 0.5771], ["Ga", 0.6664, 0.6658, 0.577], ["Ga", 0.8339, 0.9999, 0.5771], ["Ga", 0.6668, 0.1663, 0.5763], ["Ga", 0.8338, 0.5001, 0.5765], ["Ga", 0.0006, 0.8339, 0.577], ["Ga", 0.9992, 0.3335, 0.5766], ["N", 0.0, 0.5, 0.562], ["N", 0.1667, 0.8333, 0.562], ["N", 0.0, 0.0, 0.562], ["N", 0.1667, 0.3333, 0.562], ["N", 0.3333, 0.6667, 0.562], ["N", 0.3333, 0.1667, 0.562], ["N", 0.5, 0.5, 0.562], ["N", 0.6667, 0.8333, 0.562], ["N", 0.5, 0.0, 0.562], ["N", 0.6667, 0.3333, 0.562], ["N", 0.8333, 0.6667, 0.562], ["N", 0.8333, 0.1667, 0.562], ["Ga", 0.0, 0.5, 0.5177], ["Ga", 0.1667, 0.8333, 0.5177], ["Ga", 0.0, 0.0, 0.5177], ["Ga", 0.1667, 0.3333, 0.5177], ["Ga", 0.3333, 0.6667, 0.5177], ["Ga", 0.3333, 0.1667, 0.5177], ["Ga", 0.5, 0.5, 0.5177], ["Ga", 0.6667, 0.8333, 0.5177], ["Ga", 0.5, 0.0, 0.5177], ["Ga", 0.6667, 0.3333, 0.5177], ["Ga", 0.8333, 0.6667, 0.5177], ["Ga", 0.8333, 0.1667, 0.5177], ["N", 0.1667, 0.6667, 0.5032], ["N", 0.3333, 1.0, 0.5032], ["N", 0.1667, 0.1667, 0.5032], ["N", 0.3333, 0.5, 0.5032], ["N", 0.5, 0.8333, 0.5032], ["N", 0.5, 0.3333, 0.5032], ["N", 0.6667, 0.6667, 0.5032], ["N", 0.8333, 1.0, 0.5032], ["N", 0.6667, 0.1667, 0.5032], ["N", 0.8333, 0.5, 0.5032], ["N", 0.0, 0.8333, 0.5032], ["N", 1.0, 0.3333, 0.5032], ["Ga", 0.1667, 0.6667, 0.4589], ["Ga", 0.3333, 1.0, 0.4589], ["Ga", 0.1667, 0.1667, 0.4589], ["Ga", 0.3333, 0.5, 0.4589], ["Ga", 0.5, 0.8333, 0.4589], ["Ga", 0.5, 0.3333, 0.4589], ["Ga", 0.6667, 0.6667, 0.4589], ["Ga", 0.8333, 1.0, 0.4589], ["Ga", 0.6667, 0.1667, 0.4589], ["Ga", 0.8333, 0.5, 0.4589], ["Ga", 0.0, 0.8333, 0.4589], ["Ga", 1.0, 0.3333, 0.4589], ["N", 0.0, 0.5, 0.4444], ["N", 0.1667, 0.8333, 0.4444], ["N", 0.0, 0.0, 0.4444], ["N", 0.1667, 0.3333, 0.4444], ["N", 0.3333, 0.6667, 0.4444], ["N", 0.3333, 0.1667, 0.4444], ["N", 0.5, 0.5, 0.4444], ["N", 0.6667, 0.8333, 0.4444], ["N", 0.5, 0.0, 0.4444], ["N", 0.6667, 0.3333, 0.4444], ["N", 0.8333, 0.6667, 0.4444], ["N", 0.8333, 0.1667, 0.4444], ["Ga", 0.0, 0.5, 0.4001], ["Ga", 0.1667, 0.8333, 0.4001], ["Ga", 0.0, 0.0, 0.4001], ["Ga", 0.1667, 0.3333, 0.4001], ["Ga", 0.3333, 0.6667, 0.4001], ["Ga", 0.3333, 0.1667, 0.4001], ["Ga", 0.5, 0.5, 0.4001], ["Ga", 0.6667, 0.8333, 0.4001], ["Ga", 0.5, 0.0, 0.4001], ["Ga", 0.6667, 0.3333, 0.4001], ["Ga", 0.8333, 0.6667, 0.4001], ["Ga", 0.8333, 0.1667, 0.4001], ["N", 0.1667, 0.6667, 0.3856], ["N", 0.3333, 1.0, 0.3856], ["N", 0.1667, 0.1667, 0.3856], ["N", 0.3333, 0.5, 0.3856], ["N", 0.5, 0.8333, 0.3856], ["N", 0.5, 0.3333, 0.3856], ["N", 0.6667, 0.6667, 0.3856], ["N", 0.8333, 1.0, 0.3856], ["N", 0.6667, 0.1667, 0.3856], ["N", 0.8333, 0.5, 0.3856], ["N", 0.0, 0.8333, 0.3856], ["N", 1.0, 0.3333, 0.3856], ["H", 0.3333, 1.0, 0.3625], ["H", 0.1667, 0.1667, 0.3625], ["H", 0.3333, 0.5, 0.3625], ["H", 0.5, 0.8333, 0.3625], ["H", 0.6667, 0.6667, 0.3625], ["H", 0.6667, 0.1667, 0.3625], ["H", 0.8333, 0.5, 0.3625], ["H", 0.0, 0.8333, 0.3625], ["H", 1.0, 0.3333, 0.3625], ["Ga", 0.9981, 0.504, 0.9994], ["Ga", 0.1695, 0.8364, 0.0001], ["Ga", 0.0004, 0.0047, 0.0005], ["Ga", 0.1594, 0.3353, 0.001], ["Ga", 0.3332, 0.6671, 0.0011], ["Ga", 0.3366, 0.1758, 0.9989], ["Ga", 0.5054, 0.5054, 0.001], ["Ga", 0.6652, 0.8349, 0.0026], ["Ga", 0.5006, 0.004, 0.9978], ["Ga", 0.6651, 0.3346, 0.0002], ["Ga", 0.834, 0.6692, 0.0001], ["Ga", 0.8288, 0.1713, 0.0003], ["N", 0.167, 0.6688, 0.0147], ["N", 0.3336, 0.0062, 0.0131], ["N", 0.1675, 0.1706, 0.0141], ["N", 0.3333, 0.4988, 0.0141], ["N", 0.4979, 0.8364, 0.0144], ["N", 0.5001, 0.337, 0.0153], ["N", 0.6703, 0.6712, 0.0158], ["N", 0.8334, 0.0049, 0.0149], ["N", 0.6627, 0.1674, 0.0154], ["N", 0.8312, 0.5021, 0.0146], ["N", 0.0024, 0.8378, 0.0138], ["N", 0.9957, 0.3371, 0.0154], ["Ga", 0.1664, 0.6666, 0.0588], ["Ga", 0.334, 0.0013, 0.058], ["Ga", 0.1674, 0.1672, 0.0586], ["Ga", 0.3336, 0.4996, 0.0588], ["Ga", 0.4996, 0.8344, 0.0588], ["Ga", 0.5001, 0.3334, 0.0589], ["Ga", 0.6675, 0.667, 0.0595], ["Ga", 0.8338, 0.0012, 0.059], ["Ga", 0.6659, 0.1665, 0.0588], ["Ga", 0.8329, 0.4999, 0.0586], ["Ga", 0.0004, 0.8339, 0.0585], ["Ga", 0.9991, 0.3338, 0.0591], ["N", 0.0, 0.5, 0.0733], ["N", 0.1667, 0.8333, 0.0733], ["N", 0.0, 0.0, 0.0733], ["N", 0.1667, 0.3333, 0.0733], ["N", 0.3333, 0.6667, 0.0733], ["N", 0.3333, 0.1667, 0.0733], ["N", 0.5, 0.5, 0.0733], ["N", 0.6667, 0.8333, 0.0733], ["N", 0.5, 0.0, 0.0733], ["N", 0.6667, 0.3333, 0.0733], ["N", 0.8333, 0.6667, 0.0733], ["N", 0.8333, 0.1667, 0.0733], ["Ga", 0.0, 0.5, 0.1176], ["Ga", 0.1667, 0.8333, 0.1176], ["Ga", 0.0, 0.0, 0.1176], ["Ga", 0.1667, 0.3333, 0.1176], ["Ga", 0.3333, 0.6667, 0.1176], ["Ga", 0.3333, 0.1667, 0.1176], ["Ga", 0.5, 0.5, 0.1176], ["Ga", 0.6667, 0.8333, 0.1176], ["Ga", 0.5, 0.0, 0.1176], ["Ga", 0.6667, 0.3333, 0.1176], ["Ga", 0.8333, 0.6667, 0.1176], ["Ga", 0.8333, 0.1667, 0.1176], ["N", 0.1667, 0.6667, 0.1321], ["N", 0.3333, 1.0, 0.1321], ["N", 0.1667, 0.1667, 0.1321], ["N", 0.3333, 0.5, 0.1321], ["N", 0.5, 0.8333, 0.1321], ["N", 0.5, 0.3333, 0.1321], ["N", 0.6667, 0.6667, 0.1321], ["N", 0.8333, 1.0, 0.1321], ["N", 0.6667, 0.1667, 0.1321], ["N", 0.8333, 0.5, 0.1321], ["N", 0.0, 0.8333, 0.1321], ["N", 1.0, 0.3333, 0.1321], ["Ga", 0.1667, 0.6667, 0.1764], ["Ga", 0.3333, 1.0, 0.1764], ["Ga", 0.1667, 0.1667, 0.1764], ["Ga", 0.3333, 0.5, 0.1764], ["Ga", 0.5, 0.8333, 0.1764], ["Ga", 0.5, 0.3333, 0.1764], ["Ga", 0.6667, 0.6667, 0.1764], ["Ga", 0.8333, 1.0, 0.1764], ["Ga", 0.6667, 0.1667, 0.1764], ["Ga", 0.8333, 0.5, 0.1764], ["Ga", 0.0, 0.8333, 0.1764], ["Ga", 1.0, 0.3333, 0.1764], ["N", 0.0, 0.5, 0.1909], ["N", 0.1667, 0.8333, 0.1909], ["N", 0.0, 0.0, 0.1909], ["N", 0.1667, 0.3333, 0.1909], ["N", 0.3333, 0.6667, 0.1909], ["N", 0.3333, 0.1667, 0.1909], ["N", 0.5, 0.5, 0.1909], ["N", 0.6667, 0.8333, 0.1909], ["N", 0.5, 0.0, 0.1909], ["N", 0.6667, 0.3333, 0.1909], ["N", 0.8333, 0.6667, 0.1909], ["N", 0.8333, 0.1667, 0.1909], ["Ga", 0.0, 0.5, 0.2352], ["Ga", 0.1667, 0.8333, 0.2352], ["Ga", 0.0, 0.0, 0.2352], ["Ga", 0.1667, 0.3333, 0.2352], ["Ga", 0.3333, 0.6667, 0.2352], ["Ga", 0.3333, 0.1667, 0.2352], ["Ga", 0.5, 0.5, 0.2352], ["Ga", 0.6667, 0.8333, 0.2352], ["Ga", 0.5, 0.0, 0.2352], ["Ga", 0.6667, 0.3333, 0.2352], ["Ga", 0.8333, 0.6667, 0.2352], ["Ga", 0.8333, 0.1667, 0.2352], ["N", 0.1667, 0.6667, 0.2497], ["N", 0.3333, 1.0, 0.2497], ["N", 0.1667, 0.1667, 0.2497], ["N", 0.3333, 0.5, 0.2497], ["N", 0.5, 0.8333, 0.2497], ["N", 0.5, 0.3333, 0.2497], ["N", 0.6667, 0.6667, 0.2497], ["N", 0.8333, 1.0, 0.2497], ["N", 0.6667, 0.1667, 0.2497], ["N", 0.8333, 0.5, 0.2497], ["N", 0.0, 0.8333, 0.2497], ["N", 1.0, 0.3333, 0.2497], ["H", 0.3333, 1.0, 0.2728], ["H", 0.1667, 0.1667, 0.2728], ["H", 0.3333, 0.5, 0.2728], ["H", 0.5, 0.8333, 0.2728], ["H", 0.6667, 0.6667, 0.2728], ["H", 0.6667, 0.1667, 0.2728], ["H", 0.8333, 0.5, 0.2728], ["H", 0.0, 0.8333, 0.2728], ["H", 1.0, 0.3333, 0.2728], ["O", 0.7794, 0.9906, 0.735], ["O", 0.2983, 0.8249, 0.7921], ["O", 0.3213, 0.141, 0.8239], ["Ti", 0.1394, 0.4807, 0.7023], ["N", 0.2928, 0.741, 0.9041], ["N", 0.4966, 0.0087, 0.9546], ["Ti", 0.8849, 0.0311, 0.7723], ["Ti", 0.3846, 0.0214, 0.8108], ["N", 0.5503, 0.5755, 0.7372], ["Ti", 0.7985, 0.285, 0.702], ["Ti", 0.2668, 0.6631, 0.8105], ["N", 0.8109, 0.1682, 0.9569], ["Ti", 0.65, 0.1716, 0.9347], ["Ti", 0.0772, 0.3206, 0.8098], ["N", 0.6335, 0.3126, 0.9578], ["O", 0.9114, 0.2005, 0.7885], ["O", 0.8168, 0.8415, 0.916], ["Ti", 0.8294, 0.0033, 0.9435], ["Ti", 0.7718, 0.4446, 0.8903], ["Ti", 0.5306, 0.3695, 0.9354], ["N", 0.8243, 0.8696, 0.7969], ["O", 0.1103, 0.9818, 0.8596], ["O", 0.3309, 0.0222, 0.9026], ["Sc", 0.1177, 0.8001, 0.8671], ["O", 0.0705, 0.1278, 0.8186], ["Ti", 0.9514, 0.919, 0.8292], ["O", 0.0506, 0.8431, 0.9083], ["N", 0.3568, 0.303, 0.7615], ["O", 0.5222, 0.0936, 0.7768], ["O", 0.5246, 0.6924, 0.91], ["O", 0.7046, 0.3261, 0.6757], ["Ti", 0.1462, 0.5286, 0.8695], ["O", 0.6693, 0.8326, 0.6782], ["Sc", 0.356, 0.4943, 0.7692], ["O", 0.1417, 0.6531, 0.7292], ["O", 0.3994, 0.3841, 0.8628], ["O", 0.2587, 0.0224, 0.7754], ["O", 0.6883, 0.5177, 0.785], ["O", 0.2233, 0.0363, 0.6636], ["O", 0.9991, 0.5048, 0.6784], ["O", 0.3035, 0.9672, 0.7218], ["O", 0.8646, 0.0804, 0.9054], ["O", 0.1071, 0.6295, 0.8423], ["O", 0.5638, 0.529, 0.9605], ["O", 0.8467, 0.3927, 0.79], ["Ti", 0.3368, 0.9042, 0.9299], ["Ti", 0.1605, 0.008, 0.7009], ["Sc", 0.7194, 0.1856, 0.8056], ["O", 0.8538, 0.5287, 0.7308], ["O", 0.9588, 0.5908, 0.8976], ["O", 0.9949, 0.0333, 0.9585], ["Ti", 0.3363, 0.594, 0.9228], ["O", 0.5517, 0.1444, 0.8338], ["Sc", 0.4987, 0.6828, 0.7056], ["O", 0.2946, 0.4872, 0.7254], ["N", 0.4689, 0.8353, 0.729], ["O", 0.8641, 0.6831, 0.9579], ["O", 0.0332, 0.8333, 0.7244], ["O", 0.6734, 0.5299, 0.9103], ["O", 0.0093, 0.6569, 0.7807], ["O", 0.6169, 0.644, 0.8351], ["Ti", 0.9828, 0.6654, 0.701], ["Ti", 0.2132, 0.2571, 0.9348], ["O", 0.135, 0.457, 0.9092], ["O", 0.5581, 0.3498, 0.7249], ["Ti", 0.0018, 0.6836, 0.9363], ["O", 0.1469, 0.3637, 0.6761], ["N", 0.1485, 0.4941, 0.7867], ["O", 0.1771, 0.822, 0.9573], ["O", 0.3233, 0.6647, 0.6792], ["Sc", 0.2231, 0.2052, 0.8546], ["O", 0.6834, 0.8347, 0.9609], ["Ti", 0.4292, 0.522, 0.8381], ["O", 0.7979, 0.1601, 0.845], ["Ti", 0.9743, 0.3615, 0.9363], ["N", 0.8246, 0.1524, 0.6791], ["N", 0.3315, 0.6139, 0.8549], ["O", 0.0729, 0.3606, 0.849], ["Ti", 0.6675, 0.6866, 0.9296], ["N", 0.3454, 0.905, 0.8498], ["O", 0.1563, 0.7895, 0.6776], ["Sc", 0.1634, 0.8178, 0.7567], ["O", 0.9803, 0.3727, 0.7281], ["O", 0.6007, 0.8716, 0.8475], ["O", 0.4596, 0.9638, 0.6732], ["O", 0.0613, 0.0917, 0.7604], ["N", 0.4387, 0.6627, 0.7997], ["Ti", 0.4266, 0.8178, 0.8711], ["O", 0.344, 0.2237, 0.9569], ["Ti", 0.6791, 0.5151, 0.7454], ["Ti", 0.4847, 0.1002, 0.8748], ["O", 0.3545, 0.4226, 0.9227], ["O", 0.2838, 0.1898, 0.7106], ["O", 0.6592, 0.1604, 0.7281], ["O", 0.9527, 0.754, 0.8359], ["O", 0.7711, 0.4432, 0.8514], ["Ti", 0.8217, 0.9962, 0.6939], ["O", 0.8612, 0.9398, 0.8609], ["O", 0.4695, 0.4926, 0.6788], ["O", 0.1155, 0.321, 0.9593], ["O", 0.6639, 0.9748, 0.7875], ["N", 0.136, 0.1593, 0.8999], ["Ti", 0.6279, 0.7919, 0.8124], ["O", 0.8568, 0.6658, 0.6764], ["O", 0.8229, 0.3173, 0.909], ["N", 0.9927, 0.5127, 0.9565], ["O", 0.986, 0.0021, 0.6811], ["O", 0.5697, 0.2661, 0.9012], ["N", 0.5729, 0.014, 0.8924], ["Sc", 0.8467, 0.5648, 0.8132], ["Ti", 0.7441, 0.0281, 0.8709], ["Ti", 0.3406, 0.8401, 0.6983], ["O", 0.3395, 0.6457, 0.96], ["Ti", 0.999, 0.9734, 0.8947], ["O", 0.2738, 0.3656, 0.811], ["Ti", 0.2281, 0.1698, 0.7861], ["Ti", 0.4117, 0.3917, 0.7151], ["Ti", 0.9873, 0.4956, 0.7623], ["Ti", 0.5983, 0.9906, 0.7489], ["Sc", 0.4294, 0.1577, 0.743]]}, "structure_after_r2scan": {"lattice_angstrom": [[9.567, 5.524, 0.0], [-9.567, 5.524, 0.0], [0.0, 0.0, 44.161]], "sites_fractional": [["Ga", 0.0001, 0.502, 0.6356], ["Ga", 0.1711, 0.8405, 0.6365], ["Ga", 0.0089, 0.0013, 0.6373], ["Ga", 0.163, 0.3363, 0.6349], ["Ga", 0.331, 0.6647, 0.6356], ["Ga", 0.3265, 0.1561, 0.6315], ["Ga", 0.4951, 0.4938, 0.637], ["Ga", 0.6672, 0.8288, 0.6348], ["Ga", 0.5004, 0.9958, 0.6328], ["Ga", 0.6716, 0.3298, 0.6357], ["Ga", 0.8353, 0.6651, 0.6351], ["Ga", 0.8333, 0.164, 0.6358], ["N", 0.1675, 0.6683, 0.6211], ["N", 0.3378, 0.9956, 0.6177], ["N", 0.1644, 0.1723, 0.6201], ["N", 0.3334, 0.4997, 0.6211], ["N", 0.5011, 0.8273, 0.6206], ["N", 0.4994, 0.3279, 0.6231], ["N", 0.6643, 0.6597, 0.622], ["N", 0.8362, 0.9966, 0.6217], ["N", 0.6673, 0.1626, 0.6204], ["N", 0.8331, 0.4986, 0.6204], ["N", 0.001, 0.8335, 0.6211], ["N", 0.9957, 0.3335, 0.6207], ["Ga", 0.1669, 0.6673, 0.5771], ["Ga", 0.3333, 0.9982, 0.5751], ["Ga", 0.1649, 0.1673, 0.5763], ["Ga", 0.3333, 0.5002, 0.5769], ["Ga", 0.4998, 0.8321, 0.5765], ["Ga", 0.5006, 0.3331, 0.5772], ["Ga", 0.6665, 0.6656, 0.5771], ["Ga", 0.8343, 0.9998, 0.5773], ["Ga", 0.667, 0.1662, 0.5765], ["Ga", 0.8339, 0.5001, 0.5766], ["Ga", 0.0007, 0.8339, 0.5771], ["Ga", 0.9991, 0.3336, 0.5767], ["N", 0.0, 0.5, 0.562], ["N", 0.1667, 0.8333, 0.562], ["N", 0.0, 0.0, 0.562], ["N", 0.1667, 0.3333, 0.562], ["N", 0.3333, 0.6667, 0.562], ["N", 0.3333, 0.1667, 0.562], ["N", 0.5, 0.5, 0.562], ["N", 0.6667, 0.8333, 0.562], ["N", 0.5, 0.0, 0.562], ["N", 0.6667, 0.3333, 0.562], ["N", 0.8333, 0.6667, 0.562], ["N", 0.8333, 0.1667, 0.562], ["Ga", 0.0, 0.5, 0.5177], ["Ga", 0.1667, 0.8333, 0.5177], ["Ga", 0.0, 0.0, 0.5177], ["Ga", 0.1667, 0.3333, 0.5177], ["Ga", 0.3333, 0.6667, 0.5177], ["Ga", 0.3333, 0.1667, 0.5177], ["Ga", 0.5, 0.5, 0.5177], ["Ga", 0.6667, 0.8333, 0.5177], ["Ga", 0.5, 0.0, 0.5177], ["Ga", 0.6667, 0.3333, 0.5177], ["Ga", 0.8333, 0.6667, 0.5177], ["Ga", 0.8333, 0.1667, 0.5177], ["N", 0.1667, 0.6667, 0.5032], ["N", 0.3333, 1.0, 0.5032], ["N", 0.1667, 0.1667, 0.5032], ["N", 0.3333, 0.5, 0.5032], ["N", 0.5, 0.8333, 0.5032], ["N", 0.5, 0.3333, 0.5032], ["N", 0.6667, 0.6667, 0.5032], ["N", 0.8333, 1.0, 0.5032], ["N", 0.6667, 0.1667, 0.5032], ["N", 0.8333, 0.5, 0.5032], ["N", 0.0, 0.8333, 0.5032], ["N", 1.0, 0.3333, 0.5032], ["Ga", 0.1667, 0.6667, 0.4589], ["Ga", 0.3333, 1.0, 0.4589], ["Ga", 0.1667, 0.1667, 0.4589], ["Ga", 0.3333, 0.5, 0.4589], ["Ga", 0.5, 0.8333, 0.4589], ["Ga", 0.5, 0.3333, 0.4589], ["Ga", 0.6667, 0.6667, 0.4589], ["Ga", 0.8333, 1.0, 0.4589], ["Ga", 0.6667, 0.1667, 0.4589], ["Ga", 0.8333, 0.5, 0.4589], ["Ga", 0.0, 0.8333, 0.4589], ["Ga", 1.0, 0.3333, 0.4589], ["N", 0.0, 0.5, 0.4444], ["N", 0.1667, 0.8333, 0.4444], ["N", 0.0, 0.0, 0.4444], ["N", 0.1667, 0.3333, 0.4444], ["N", 0.3333, 0.6667, 0.4444], ["N", 0.3333, 0.1667, 0.4444], ["N", 0.5, 0.5, 0.4444], ["N", 0.6667, 0.8333, 0.4444], ["N", 0.5, 0.0, 0.4444], ["N", 0.6667, 0.3333, 0.4444], ["N", 0.8333, 0.6667, 0.4444], ["N", 0.8333, 0.1667, 0.4444], ["Ga", 0.0, 0.5, 0.4001], ["Ga", 0.1667, 0.8333, 0.4001], ["Ga", 0.0, 0.0, 0.4001], ["Ga", 0.1667, 0.3333, 0.4001], ["Ga", 0.3333, 0.6667, 0.4001], ["Ga", 0.3333, 0.1667, 0.4001], ["Ga", 0.5, 0.5, 0.4001], ["Ga", 0.6667, 0.8333, 0.4001], ["Ga", 0.5, 0.0, 0.4001], ["Ga", 0.6667, 0.3333, 0.4001], ["Ga", 0.8333, 0.6667, 0.4001], ["Ga", 0.8333, 0.1667, 0.4001], ["N", 0.1667, 0.6667, 0.3856], ["N", 0.3333, 1.0, 0.3856], ["N", 0.1667, 0.1667, 0.3856], ["N", 0.3333, 0.5, 0.3856], ["N", 0.5, 0.8333, 0.3856], ["N", 0.5, 0.3333, 0.3856], ["N", 0.6667, 0.6667, 0.3856], ["N", 0.8333, 1.0, 0.3856], ["N", 0.6667, 0.1667, 0.3856], ["N", 0.8333, 0.5, 0.3856], ["N", 0.0, 0.8333, 0.3856], ["N", 1.0, 0.3333, 0.3856], ["H", 0.3333, 1.0, 0.3625], ["H", 0.1667, 0.1667, 0.3625], ["H", 0.3333, 0.5, 0.3625], ["H", 0.5, 0.8333, 0.3625], ["H", 0.6667, 0.6667, 0.3625], ["H", 0.6667, 0.1667, 0.3625], ["H", 0.8333, 0.5, 0.3625], ["H", 0.0, 0.8333, 0.3625], ["H", 1.0, 0.3333, 0.3625], ["Ga", 0.9987, 0.5033, 0.9994], ["Ga", 0.1701, 0.8351, 0.0002], ["Ga", 0.0015, 0.004, 0.0004], ["Ga", 0.16, 0.3347, 0.0008], ["Ga", 0.3338, 0.666, 0.0013], ["Ga", 0.3367, 0.1748, 0.999], ["Ga", 0.5062, 0.5044, 0.0008], ["Ga", 0.6659, 0.8339, 0.0023], ["Ga", 0.5006, 0.0026, 0.9976], ["Ga", 0.6655, 0.3334, 0.0001], ["Ga", 0.8344, 0.6685, 1.0], ["Ga", 0.8293, 0.1698, 0.0], ["N", 0.1677, 0.6679, 0.0148], ["N", 0.3342, 0.0053, 0.0131], ["N", 0.1681, 0.1703, 0.0141], ["N", 0.3341, 0.4978, 0.0142], ["N", 0.499, 0.8356, 0.0144], ["N", 0.5007, 0.3361, 0.0152], ["N", 0.6707, 0.6703, 0.0157], ["N", 0.8343, 0.0037, 0.0148], ["N", 0.6632, 0.1664, 0.0152], ["N", 0.8317, 0.5016, 0.0145], ["N", 0.003, 0.837, 0.0138], ["N", 0.9962, 0.3363, 0.0152], ["Ga", 0.1664, 0.6664, 0.0588], ["Ga", 0.3341, 0.0012, 0.058], ["Ga", 0.1674, 0.1672, 0.0585], ["Ga", 0.3336, 0.4993, 0.0587], ["Ga", 0.4998, 0.8345, 0.0587], ["Ga", 0.5002, 0.3334, 0.0589], ["Ga", 0.6676, 0.6669, 0.0593], ["Ga", 0.8338, 0.0012, 0.0589], ["Ga", 0.666, 0.1663, 0.0587], ["Ga", 0.8329, 0.4998, 0.0586], ["Ga", 0.0004, 0.8338, 0.0585], ["Ga", 0.999, 0.3337, 0.0589], ["N", 0.0, 0.5, 0.0733], ["N", 0.1667, 0.8333, 0.0733], ["N", 0.0, 0.0, 0.0733], ["N", 0.1667, 0.3333, 0.0733], ["N", 0.3333, 0.6667, 0.0733], ["N", 0.3333, 0.1667, 0.0733], ["N", 0.5, 0.5, 0.0733], ["N", 0.6667, 0.8333, 0.0733], ["N", 0.5, 0.0, 0.0733], ["N", 0.6667, 0.3333, 0.0733], ["N", 0.8333, 0.6667, 0.0733], ["N", 0.8333, 0.1667, 0.0733], ["Ga", 0.0, 0.5, 0.1176], ["Ga", 0.1667, 0.8333, 0.1176], ["Ga", 0.0, 0.0, 0.1176], ["Ga", 0.1667, 0.3333, 0.1176], ["Ga", 0.3333, 0.6667, 0.1176], ["Ga", 0.3333, 0.1667, 0.1176], ["Ga", 0.5, 0.5, 0.1176], ["Ga", 0.6667, 0.8333, 0.1176], ["Ga", 0.5, 0.0, 0.1176], ["Ga", 0.6667, 0.3333, 0.1176], ["Ga", 0.8333, 0.6667, 0.1176], ["Ga", 0.8333, 0.1667, 0.1176], ["N", 0.1667, 0.6667, 0.1321], ["N", 0.3333, 1.0, 0.1321], ["N", 0.1667, 0.1667, 0.1321], ["N", 0.3333, 0.5, 0.1321], ["N", 0.5, 0.8333, 0.1321], ["N", 0.5, 0.3333, 0.1321], ["N", 0.6667, 0.6667, 0.1321], ["N", 0.8333, 1.0, 0.1321], ["N", 0.6667, 0.1667, 0.1321], ["N", 0.8333, 0.5, 0.1321], ["N", 0.0, 0.8333, 0.1321], ["N", 1.0, 0.3333, 0.1321], ["Ga", 0.1667, 0.6667, 0.1764], ["Ga", 0.3333, 1.0, 0.1764], ["Ga", 0.1667, 0.1667, 0.1764], ["Ga", 0.3333, 0.5, 0.1764], ["Ga", 0.5, 0.8333, 0.1764], ["Ga", 0.5, 0.3333, 0.1764], ["Ga", 0.6667, 0.6667, 0.1764], ["Ga", 0.8333, 1.0, 0.1764], ["Ga", 0.6667, 0.1667, 0.1764], ["Ga", 0.8333, 0.5, 0.1764], ["Ga", 0.0, 0.8333, 0.1764], ["Ga", 1.0, 0.3333, 0.1764], ["N", 0.0, 0.5, 0.1909], ["N", 0.1667, 0.8333, 0.1909], ["N", 0.0, 0.0, 0.1909], ["N", 0.1667, 0.3333, 0.1909], ["N", 0.3333, 0.6667, 0.1909], ["N", 0.3333, 0.1667, 0.1909], ["N", 0.5, 0.5, 0.1909], ["N", 0.6667, 0.8333, 0.1909], ["N", 0.5, 0.0, 0.1909], ["N", 0.6667, 0.3333, 0.1909], ["N", 0.8333, 0.6667, 0.1909], ["N", 0.8333, 0.1667, 0.1909], ["Ga", 0.0, 0.5, 0.2352], ["Ga", 0.1667, 0.8333, 0.2352], ["Ga", 0.0, 0.0, 0.2352], ["Ga", 0.1667, 0.3333, 0.2352], ["Ga", 0.3333, 0.6667, 0.2352], ["Ga", 0.3333, 0.1667, 0.2352], ["Ga", 0.5, 0.5, 0.2352], ["Ga", 0.6667, 0.8333, 0.2352], ["Ga", 0.5, 0.0, 0.2352], ["Ga", 0.6667, 0.3333, 0.2352], ["Ga", 0.8333, 0.6667, 0.2352], ["Ga", 0.8333, 0.1667, 0.2352], ["N", 0.1667, 0.6667, 0.2497], ["N", 0.3333, 1.0, 0.2497], ["N", 0.1667, 0.1667, 0.2497], ["N", 0.3333, 0.5, 0.2497], ["N", 0.5, 0.8333, 0.2497], ["N", 0.5, 0.3333, 0.2497], ["N", 0.6667, 0.6667, 0.2497], ["N", 0.8333, 1.0, 0.2497], ["N", 0.6667, 0.1667, 0.2497], ["N", 0.8333, 0.5, 0.2497], ["N", 0.0, 0.8333, 0.2497], ["N", 1.0, 0.3333, 0.2497], ["H", 0.3333, 1.0, 0.2728], ["H", 0.1667, 0.1667, 0.2728], ["H", 0.3333, 0.5, 0.2728], ["H", 0.5, 0.8333, 0.2728], ["H", 0.6667, 0.6667, 0.2728], ["H", 0.6667, 0.1667, 0.2728], ["H", 0.8333, 0.5, 0.2728], ["H", 0.0, 0.8333, 0.2728], ["H", 1.0, 0.3333, 0.2728], ["O", 0.7862, 0.986, 0.7355], ["O", 0.3036, 0.8197, 0.7923], ["O", 0.3249, 0.1341, 0.8239], ["Ti", 0.1429, 0.4781, 0.7025], ["N", 0.2978, 0.7395, 0.9045], ["N", 0.4995, 0.0065, 0.9544], ["Ti", 0.8926, 0.0247, 0.7728], ["Ti", 0.3892, 0.0154, 0.8112], ["N", 0.5549, 0.5721, 0.7378], ["Ti", 0.7969, 0.2719, 0.7024], ["Ti", 0.2736, 0.6594, 0.8111], ["N", 0.8137, 0.1663, 0.9566], ["Ti", 0.6529, 0.1677, 0.9351], ["Ti", 0.0827, 0.3158, 0.8094], ["N", 0.6383, 0.3112, 0.9576], ["O", 0.9178, 0.1947, 0.7883], ["O", 0.8204, 0.839, 0.9158], ["Ti", 0.8328, 0.0011, 0.9432], ["Ti", 0.7752, 0.4419, 0.8907], ["Ti", 0.534, 0.3665, 0.9356], ["N", 0.8298, 0.8624, 0.7971], ["O", 0.1149, 0.976, 0.8602], ["O", 0.3356, 0.0184, 0.9025], ["Sc", 0.1196, 0.7928, 0.8676], ["O", 0.0736, 0.1169, 0.8179], ["Ti", 0.9564, 0.9123, 0.8298], ["O", 0.0569, 0.8401, 0.9089], ["N", 0.359, 0.2967, 0.7604], ["O", 0.5274, 0.0868, 0.7771], ["O", 0.5272, 0.689, 0.9106], ["O", 0.7133, 0.3242, 0.6758], ["Ti", 0.1497, 0.5188, 0.8689], ["O", 0.6702, 0.8261, 0.6779], ["Sc", 0.3644, 0.4902, 0.7685], ["O", 0.1472, 0.6489, 0.7291], ["O", 0.4017, 0.3768, 0.8623], ["O", 0.2648, 0.0173, 0.7752], ["O", 0.691, 0.5087, 0.7855], ["O", 0.2131, 0.0324, 0.6613], ["O", 0.0114, 0.5151, 0.6779], ["O", 0.3095, 0.9587, 0.7226], ["O", 0.8708, 0.0791, 0.9053], ["O", 0.1103, 0.6218, 0.8425], ["O", 0.5645, 0.5254, 0.9605], ["O", 0.8523, 0.3856, 0.7904], ["Ti", 0.337, 0.9007, 0.9302], ["Ti", 0.1668, 0.9872, 0.7], ["Sc", 0.7233, 0.1775, 0.8058], ["O", 0.8572, 0.5306, 0.731], ["O", 0.9599, 0.5897, 0.8979], ["O", 0.9991, 0.0337, 0.9584], ["Ti", 0.3402, 0.5926, 0.9234], ["O", 0.5561, 0.1369, 0.8339], ["Sc", 0.5006, 0.6689, 0.705], ["O", 0.2981, 0.4803, 0.7248], ["N", 0.4769, 0.8296, 0.7285], ["O", 0.8634, 0.6824, 0.9579], ["O", 0.0375, 0.8288, 0.7248], ["O", 0.6752, 0.5269, 0.9106], ["O", 0.0127, 0.6501, 0.7808], ["O", 0.6207, 0.6389, 0.836], ["Ti", 0.9812, 0.6568, 0.701], ["Ti", 0.2148, 0.2536, 0.9351], ["O", 0.1377, 0.4572, 0.9092], ["O", 0.5611, 0.3425, 0.7247], ["Ti", 0.0025, 0.6819, 0.9367], ["O", 0.1457, 0.3614, 0.6758], ["N", 0.1537, 0.4907, 0.787], ["O", 0.1777, 0.8179, 0.9577], ["O", 0.3239, 0.6609, 0.679], ["Sc", 0.2256, 0.1983, 0.8543], ["O", 0.6873, 0.833, 0.9608], ["Ti", 0.4343, 0.5171, 0.8382], ["O", 0.8059, 0.1577, 0.845], ["Ti", 0.9768, 0.3602, 0.9363], ["N", 0.8263, 0.1453, 0.6789], ["N", 0.3359, 0.6099, 0.8546], ["O", 0.0815, 0.3512, 0.8492], ["Ti", 0.6711, 0.6839, 0.93], ["N", 0.3506, 0.8995, 0.8502], ["O", 0.1605, 0.8023, 0.6789], ["Sc", 0.1673, 0.8116, 0.7572], ["O", 0.9791, 0.3691, 0.7275], ["O", 0.6061, 0.8678, 0.8479], ["O", 0.4624, 0.9598, 0.6733], ["O", 0.0679, 0.0858, 0.7597], ["N", 0.4449, 0.658, 0.7997], ["Ti", 0.4325, 0.8151, 0.8717], ["O", 0.3466, 0.2205, 0.957], ["Ti", 0.68, 0.5087, 0.7458], ["Ti", 0.4913, 0.0981, 0.8752], ["O", 0.3533, 0.4188, 0.9226], ["O", 0.295, 0.1781, 0.7087], ["O", 0.6566, 0.1507, 0.728], ["O", 0.9586, 0.7471, 0.8361], ["O", 0.7741, 0.4372, 0.8518], ["Ti", 0.8225, 0.9874, 0.6943], ["O", 0.8666, 0.9353, 0.8613], ["O", 0.4699, 0.4854, 0.6789], ["O", 0.1169, 0.3199, 0.9592], ["O", 0.6695, 0.9685, 0.788], ["N", 0.1428, 0.1553, 0.9], ["Ti", 0.6326, 0.7868, 0.8129], ["O", 0.86, 0.6632, 0.6761], ["O", 0.8266, 0.3141, 0.9089], ["N", 0.9935, 0.5111, 0.9564], ["O", 0.9824, 0.9918, 0.681], ["O", 0.5736, 0.263, 0.9016], ["N", 0.5805, 0.0128, 0.8923], ["Sc", 0.8502, 0.5583, 0.8136], ["Ti", 0.7511, 0.0248, 0.8707], ["Ti", 0.349, 0.8345, 0.6989], ["O", 0.3437, 0.6464, 0.9604], ["Ti", 0.0044, 0.9699, 0.8953], ["O", 0.2761, 0.356, 0.8103], ["Ti", 0.2315, 0.1633, 0.7858], ["Ti", 0.4083, 0.3729, 0.715], ["Ti", 0.9931, 0.4897, 0.7631], ["Ti", 0.6039, 0.9828, 0.7494], ["Sc", 0.4349, 0.1503, 0.7435]]}, "definitions": "The barrier for holes is the channel's valence edge less the insulator's, and that for electrons is the insulator's conduction edge less the channel's. By our own rule, the glass's valence edge passes over one filled level for every 20 anions, which in oxides usually puts it 0.2 to 0.7 eV under the highest, and with nitrogen can put it further. Its conduction edge passes over up to as many empty levels that are spread over fewer than ten atoms.", "run_times": ["r²SCAN and HSE06 on the channel's crystal (4 atoms): 11 s on 16 vCPUs (Intel Xeon).", "melt, quench and vibrations of the glass with PET-MAD, 6 runs (109 atoms): 1,769 to 2,134 s each on 4 vCPUs (AMD EPYC).", "r²SCAN relaxation of the glass in the DFT code, 6 runs (109 atoms): 274 to 706 s each on 16 vCPUs (Intel Xeon).", "levels of the glass in the DFT code, once with HSE06 and twice with dielectric-dependent PBE0, 6 runs (109 atoms): 483 to 839 s each on 16 vCPUs (Intel Xeon).", "melt and quench of the insulator on the channel with PET-MAD, 10 runs (288 atoms): 1,456 to 1,763 s each on 16 vCPUs (AMD EPYC).", "r²SCAN relaxation of the stack in the DFT code, 10 runs (378 atoms): 336 to 962 s each on 16 vCPUs (AMD EPYC, Intel Xeon)."]}